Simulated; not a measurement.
{"formula": "LaErS3", "space_group": "P2_1/m", "property": "orbital make-up of the electronic states", "method": {"name": "r²SCAN, with Löwdin's projections of the states", "program": "our DFT code", "known_error": "In our tests on 61 crystals, our DFT code and VASP agreed within 0.05 eV on a centre and 1 point on a share nine times in ten, but another choice of orbitals often changes a share by 10 to 60% of itself, and typically moves a centre by 0.1 eV, or by 0.3 for an early metal's d and 0.7 for a metal's p."}, "notes": ["Our DFT code projects the states on free atoms' orbitals, made orthogonal by Löwdin's method, and our own script averages over energy, so counts and shares are approximate.", "A shell's centre is the mean energy of the middle 80% of its filled states, over all its element's atoms, and its marks are the means around their 10% and 90% points. Its count includes its share of the bonds, so a formally empty shell has one too.", "The shares of the highest filled and the lowest empty state are means over any states that are degenerate with them. Those within 0.3 eV can differ, since a flatter band nearby can outweigh that state.", "The rest of the states lies in shells that aren't named, such as most elements' outer s, or in no orbital, as between the atoms. Most metals' empty p shells aren't projected on, so their neighbours' counts and shares take in part of that weight.", "The d shells of La and Er are wide enough to take in part of the neighbours' states, so their weight in the filled states can be too high.", "The f shell of La is empty in the free atom, so its count is mixed in from other states, and its weight in the filled states depends much on the projection.", "r²SCAN puts the empty f levels of La too low, so their share of the lowest empty states can be too high.", "The remaining notes are on the crystal's structure and ground state.", "Er is calculated as trivalent, with its 4f electrons held in the core, so their moment and levels are left out. Its PAW file is pslibrary's, regenerated with an added f projector that was set by agreement with VASP."], "values": {"filled_shells": {"La 5d": {"electrons_per_atom": 1.7, "centre_eV": null, "lower_mark_eV": null, "upper_mark_eV": -1.3}, "La 4f": {"electrons_per_atom": 0.2, "centre_eV": -1.72, "lower_mark_eV": -4.7, "upper_mark_eV": -0.7}, "Er 5d": {"electrons_per_atom": 1.8, "centre_eV": null, "lower_mark_eV": null, "upper_mark_eV": -1.2}, "S 3p": {"electrons_per_atom": 4.7, "centre_eV": -2.16, "lower_mark_eV": -3.6, "upper_mark_eV": -0.8}}, "shares_within_0.3_eV_of_the_valence_band_top_percent": {"S 3p": 91, "Er 5d": 2, "La 5d": 2, "La 4f": 1, "the rest": 3}, "shares_within_0.3_eV_of_the_conduction_band_bottom_percent": {"La 5d": 56, "Er 5d": 26, "S 3p": 7, "La 4f": 5, "the rest": 7}, "shares_of_the_highest_filled_state_percent": {"S 3p": 95, "Er 5d": 1, "La 4f": 1, "La 5d": 1, "the rest": 2}, "shares_of_the_lowest_empty_state_percent": {"La 5d": 58, "Er 5d": 27, "S 3p": 5, "La 4f": 3, "the rest": 7}}, "structure": {"cell": {"a": 11.081, "b": 4.005, "c": 21.63, "beta": 101.28}, "sites": [["La", "2e", 0.0913, 0.25, 0.3651], ["La", "2e", 0.1999, 0.25, 0.0362], ["La", "2e", 0.3096, 0.25, 0.2337], ["La", "2e", 0.6987, 0.25, 0.2659], ["Er", "2e", 0.0286, 0.25, 0.8499], ["Er", "2e", 0.1815, 0.25, 0.5465], ["Er", "2e", 0.447, 0.25, 0.9167], ["Er", "2e", 0.5221, 0.25, 0.587], ["S", "2e", 0.0358, 0.25, 0.2296], ["S", "2e", 0.1251, 0.25, 0.6622], ["S", "2e", 0.2538, 0.25, 0.8252], ["S", "2e", 0.3653, 0.25, 0.4647], ["S", "2e", 0.4556, 0.25, 0.1343], ["S", "2e", 0.4926, 0.25, 0.7193], ["S", "2e", 0.6422, 0.25, 0.0138], ["S", "2e", 0.6571, 0.25, 0.4021], ["S", "2e", 0.7469, 0.25, 0.6721], ["S", "2e", 0.7951, 0.25, 0.8648], ["S", "2e", 0.9133, 0.25, 0.5347], ["S", "2e", 0.9424, 0.25, 0.0575]], "relaxed_in": "r²SCAN", "starting_structure": "a calculated one from the Materials Project"}, "ground_state": {"method": "r²SCAN", "program": "our DFT code", "energy_above_hull_meV_per_atom": 0, "magnetic_order_without_4f_moments": "none"}, "notes_on_the_results": {"notes": ["Part of La 5d lies far down, among the s bands, which pull its lower mark down to −11.7 eV, and can pull its centre too, which comes out at −3.56 eV, so neither is given as a value.", "Part of Er 5d lies far down, among the s bands, which pull its lower mark down to −11.8 eV, and can pull its centre too, which comes out at −3.69 eV, so neither is given as a value.", "Energies are from the valence-band top, and states are counted down to −12 eV, or −17 for La 5d, Er 5d and S 3p. A shell may have gaps between its marks, so its centre is a mean and needn't be a level. Weight in a distant band can pull a mark far out, and the centre too.", "The remaining notes are on the crystal's structure and ground state.", "At its size, the gap in r²SCAN is typically 20 to 40% too narrow, by our tests, and can be under half the real one."]}, "run_times": {"this_property": ["Our DFT code, r²SCAN single point with density of states (40 atoms, 54 k-points, 210-point k-mesh for the density of states): 3.4 min on 16 vCPUs (AMD EPYC)."]}}